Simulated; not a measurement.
{"formula": "AgScSnS3", "space_group": "Pnma", "property": "relaxed structure and formation energy", "method": {"name": "r²SCAN", "program": "dft", "known_error": "On compounds other than oxides and halides in our tests, it missed measured formation enthalpies by 0.06 eV per atom and volumes by 1.6% on average. Its competing phases and elements may have used any of our builds. Put on one zero, their energies agreed within 0.13 meV per atom in nine of ten, but about one magnetic run in fifty ended in another state."}, "notes": ["A learned potential took the relaxation's first steps, and DFT finished it. No distortion of lower symmetry was looked for, except any that an order of spins or orbitals brings, so the crystal may be unstable against one.", "The values with spin–orbit coupling rest on a further run, with no atom moved. All the others leave it out.", "The hull is built from a list of measured and predicted phases of these elements, in the same method. Most of those were relaxed by a learned potential and then loosely by DFT, which in a few left the potential's cell as it was.", "In our tests the cohesive energies of 22 transition metals missed by 0.4 eV per atom on average, and a compound carries its elements' errors in proportion.", "A label such as S1 counts that element's sites, in the structure's order.", "The formation energy is relative to fcc Ag, hcp Sc (ferromagnetic in r²SCAN, unlike the real metal; the moments lower that metal by about 40 meV per Sc atom), grey Sn and orthorhombic S₈.", "Our list of phases has no other structure of this formula, so none was compared.", "r²SCAN puts Cu's and Ag's filled d levels too high, so such a compound's gap is typically 0.6 to 1.1 eV too narrow, and can close."], "structure": {"cell": {"a": 11.81, "b": 3.71, "c": 12.236}, "sites": [["Ag", "4c", 0.1932, 0.25, 0.1048], ["Sc", "4c", 0.4838, 0.25, 0.8599], ["Sn", "4c", 0.3342, 0.25, 0.4107], ["S", "4c", 0.0131, 0.25, 0.207], ["S", "4c", 0.2643, 0.25, 0.7991], ["S", "4c", 0.3953, 0.25, 0.052]], "relaxed_in": "r²SCAN", "before_relaxation": {"source": "a calculated one from the Open Quantum Materials Database", "space_group": "Pnma", "cell": {"a": 11.813, "b": 3.732, "c": 12.321}, "sites": [["Ag", "4c", 0.1952, 0.25, 0.1091], ["Sc", "4c", 0.4823, 0.25, 0.8602], ["Sn", "4c", 0.3355, 0.25, 0.414], ["S", "4c", 0.014, 0.25, 0.2085], ["S", "4c", 0.2644, 0.25, 0.802], ["S", "4c", 0.3961, 0.25, 0.0526]]}}, "values": {"formation_energy_eV_per_atom": -1.053, "energy_above_hull_meV_per_atom": 70, "cohesive_energy_eV_per_atom": 4.22, "band_gap_eV": 1.22, "gap_is_direct": false, "least_direct_gap_eV": 1.53, "density_g_per_cm3": 4.56, "volume_Å3_per_atom": 22.34, "magnetic_order": "none", "formation_energy_with_spin_orbit_eV_per_atom": -1.05, "band_gap_with_spin_orbit_eV": 1.21, "least_direct_gap_with_spin_orbit_eV": 1.52, "dimensions_of_bonding": 3, "is_polar": false, "nearest_neighbours_Å": {"Ag–S": 2.47, "Sn–S": 2.56, "Sc–S": 2.57}, "neighbours": {"Ag": "4 S (2 at 2.47 and 2 at 3.06 Å, the nearest two 165° apart) and 2 Sn at 3.03 Å [AgS₄, all to one side, with angles of 75, 93 and 165°]", "Sc": "6 S at 2.57 to 2.70 Å [ScS₆ trigonal prism]", "Sn": "3 S (1 at 2.56 and 2 at 2.58 Å) and 2 Ag at 3.03 Å [SnS₃, with angles of 92 and 94°]", "S1": "1 Ag at 2.47 Å, 1 Sn at 2.56 Å and 2 Sc at 2.64 Å", "S2": "2 Sn at 2.58 Å, 1 Sc at 2.70 Å and 2 Ag at 3.06 Å", "S3": "1 Ag at 2.47 Å and 3 Sc (1 at 2.57 and 2 at 2.58 Å)"}, "shortest_distances_of_other_pairs_Å": {"Ag–Ag": 3.71, "Sc–Sc": 3.71, "Sn–Sn": 3.71}, "lowest_mixture_of_other_formulas": [{"formula": "AgScSnS4", "space_group": "Imma", "share_of_atoms": 0.389, "formation_energy_eV_per_atom": -1.039, "structure_is_from": "Alexandria"}, {"formula": "Sc2S3", "space_group": "Fddd", "share_of_atoms": 0.278, "formation_energy_eV_per_atom": -2.197, "structure_is_from": "the Materials Project"}, {"formula": "SnS", "space_group": "Pnma", "share_of_atoms": 0.222, "formation_energy_eV_per_atom": -0.488, "structure_is_from": "the Materials Project"}, {"formula": "Ag", "share_of_atoms": 0.111}], "energy_above_that_mixture_meV_per_atom": 70}, "notes_on_the_results": {"notes": ["Through its 4 S, Ag shares edges with 2 Sc and 1 Sn, and corners with 2 Ag (Ag–S–Ag 75°), 3 Sc and 3 Sn. Through its 6 S, Sc shares edges with 2 Ag and 4 Sc, and corners with 3 Ag and 4 Sn. Through its 3 S, Sn shares an edge with 1 Ag, and corners with 3 Ag, 4 Sc and 2 Sn (Sn–S–Sn 92°).", "No moments survive from a start with parallel spins.", "The band gap is indirect, from a point near k = (0.36, 0, 0) to a point near k = (0.03, 0.43, 0.01). The least direct gap lies at a point near k = (0.23, 0, 0). Here k is in the reciprocal axes of the conventional cell."]}, "run_times": {"relaxation_and_ground_state": ["The learned potential PET-MAD, first guess at the structure, which DFT may not use (24 atoms): 13 s on 4 vCPUs (AMD EPYC).", "r²SCAN single point, 2 runs (24 atoms): 22 s (12 k-points) and 57 s (20 k-points, spin-polarised) on 4 vCPUs (Intel Xeon).", "r²SCAN single point (24 atoms, 90 k-points): 17 s on 16 vCPUs (Intel Xeon).", "r²SCAN relaxation (24 atoms, 20 k-points, 7 steps): 20 s on 16 vCPUs (Intel Xeon).", "r²SCAN single point with band energies, 3 runs (24 atoms, 20 k-points): from 14 s (bands at 36 k-points) to 17 s (bands at 25 k-points) on 16 vCPUs, summing to 46 s.", "r²SCAN+SOC single point with band energies (24 atoms, 12 k-points, bands at 17 k-points): 36 s on 16 vCPUs (Intel Xeon).", "Together these used 38 vCPU-minutes."]}}